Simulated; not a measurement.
{"series": "Ions by the loss of H from GeHMeₙ, in the gas", "what_changes": "the number of Me ligands, n", "about": "These values are gathered from the members' own records, and the series may have further members that aren't given here. A pair of members is compared in the methods that have both. The methods disagree on it if two put it in opposite orders, each by more than any stated margin, and it's otherwise too close to tell if one is within that margin. Signs are counted likewise. A percentage is null where the mean size is within the margin. Agreement between methods doesn't show that they're right.", "quantities": [{"quantity": "the threshold at 0 K of dissociative attachment, with the electron on what is lost, in eV", "methods_and_checks": ["A threshold is the least energy that an electron has to bring for the parts at rest, with no barrier or resonance calculated, and a negative one means that the step gives out energy. Single points in PySCF, in a triple-zeta basis with diffuse functions (quadruple zeta for CCSD(T)), on ωB97X-D3(BJ) structures, with a shared spin–orbit shift and, unless the value is vertical, zero-point energy. A member may never have been made. Each ion has the lowest form that any start reached. Other isomers weren't searched for, and may lie lower. Thresholds of attachment aren't checked against measurements."], "members": [{"member": "e⁻ + GeH → Ge + H⁻", "note": "One determinant may give only part of the spin–orbit lowering of the free Ge, so thresholds that produce it may be too high.", "ωB97M-V": 2.04, "PBE0-D3(BJ)": 2.15, "r²SCAN-D4": 2.13, "B2GP-PLYP-D3(BJ)": 2.23, "CCSD(T)": 2.07}, {"member": "e⁻ + GeHMe → GeMe + H⁻", "ωB97M-V": 2.12, "PBE0-D3(BJ)": 2.2, "r²SCAN-D4": 2.14, "B2GP-PLYP-D3(BJ)": 2.31, "CCSD(T)": 2.19}, {"member": "e⁻ + GeHMe2 → GeMe2 + H⁻", "note": "GeMe2 keeps 1 imaginary mode, of up to 65i cm⁻¹, which pushing the atoms that way didn't remove.", "ωB97M-V": 1.46, "PBE0-D3(BJ)": 1.72, "r²SCAN-D4": 1.75, "B2GP-PLYP-D3(BJ)": 1.75, "CCSD(T)": 1.57}, {"member": "e⁻ + GeHMe3 → GeMe3 + H⁻", "ωB97M-V": 2.85, "PBE0-D3(BJ)": 2.91, "r²SCAN-D4": 2.83, "B2GP-PLYP-D3(BJ)": 3.06, "CCSD(T)": 2.95}], "agreement": {"margin": 0.05, "all methods": {"on_each_member's_sign": {"agree": 4, "disagree": 0}, "on_each_pair's_order": {"agree": 5, "disagree": 0, "too_close_to_tell": 1}}, "PBE0-D3(BJ) against ωB97M-V": {"on_each_member's_sign": {"agree": 4, "disagree": 0}, "on_each_pair's_order": {"agree": 5, "disagree": 0, "too_close_to_tell": 1}, "mean_difference": 0.128, "mean_absolute_difference_as_percent_of_the_mean_size": 6.0, "mean_absolute_difference_in_changes_between_members_as_percent_of_their_mean_size": 14.8}, "r²SCAN-D4 against ωB97M-V": {"on_each_member's_sign": {"agree": 4, "disagree": 0}, "on_each_pair's_order": {"agree": 5, "disagree": 0, "too_close_to_tell": 1}, "mean_difference": 0.095, "mean_absolute_difference_as_percent_of_the_mean_size": 5.0, "mean_absolute_difference_in_changes_between_members_as_percent_of_their_mean_size": 23.5}, "B2GP-PLYP-D3(BJ) against ωB97M-V": {"on_each_member's_sign": {"agree": 4, "disagree": 0}, "on_each_pair's_order": {"agree": 6, "disagree": 0}, "mean_difference": 0.22, "mean_absolute_difference_as_percent_of_the_mean_size": 10.4, "mean_absolute_difference_in_changes_between_members_as_percent_of_their_mean_size": 7.5}, "CCSD(T) against ωB97M-V": {"on_each_member's_sign": {"agree": 4, "disagree": 0}, "on_each_pair's_order": {"agree": 6, "disagree": 0}, "mean_difference": 0.0775, "mean_absolute_difference_as_percent_of_the_mean_size": 3.7, "mean_absolute_difference_in_changes_between_members_as_percent_of_their_mean_size": 6.4}}}, {"quantity": "the threshold at 0 K of dissociative ionisation, in eV", "methods_and_checks": ["A threshold is the least energy that an electron has to bring for the parts at rest, with no barrier or resonance calculated, and a negative one means that the step gives out energy. Single points in PySCF, in a triple-zeta basis with diffuse functions (quadruple zeta for CCSD(T)), on ωB97X-D3(BJ) structures, with a shared spin–orbit shift and, unless the value is vertical, zero-point energy. A member may never have been made. Each ion has the lowest form that any start reached. Other isomers weren't searched for, and may lie lower. The check that follows covers only the members that are marked as within it. On 16 measured thresholds of dissociative ionisation (of halomethanes, three hydrides and three carbonyls), ωB97M-V is off by a mean of 0.25 eV (2.1%), which passes the limit of 3% that was set beforehand, as do its trends."], "members": [{"member": "e⁻ + GeH → Ge⁺ + H + 2 e⁻", "ωB97M-V": 10.46, "PBE0-D3(BJ)": 10.56, "r²SCAN-D4": 10.76, "B2GP-PLYP-D3(BJ)": 10.45, "CCSD(T)": 10.59}, {"member": "e⁻ + GeHMe → GeMe⁺ + H + 2 e⁻", "ωB97M-V": 9.78, "PBE0-D3(BJ)": 9.8, "r²SCAN-D4": 9.94, "B2GP-PLYP-D3(BJ)": 9.77, "CCSD(T)": 9.92}, {"member": "e⁻ + GeHMe2 → GeMe2⁺ + H + 2 e⁻", "ωB97M-V": 10.06, "PBE0-D3(BJ)": 10.04, "r²SCAN-D4": 10.15, "B2GP-PLYP-D3(BJ)": 10.06, "CCSD(T)": 10.25}, {"member": "e⁻ + GeHMe3 → GeMe3⁺ + H + 2 e⁻", "ωB97M-V": 9.85, "PBE0-D3(BJ)": 9.76, "r²SCAN-D4": 9.87, "B2GP-PLYP-D3(BJ)": 9.82, "CCSD(T)": 10.0}], "agreement": {"margin": 0.05, "all methods": {"on_each_member's_sign": {"agree": 4, "disagree": 0}, "on_each_pair's_order": {"agree": 5, "disagree": 1}}, "PBE0-D3(BJ) against ωB97M-V": {"on_each_member's_sign": {"agree": 4, "disagree": 0}, "on_each_pair's_order": {"agree": 5, "disagree": 0, "too_close_to_tell": 1}, "mean_difference": 0.0025, "mean_absolute_difference_as_percent_of_the_mean_size": 0.6, "mean_absolute_difference_in_changes_between_members_as_percent_of_their_mean_size": 27.1}, "r²SCAN-D4 against ωB97M-V": {"on_each_member's_sign": {"agree": 4, "disagree": 0}, "on_each_pair's_order": {"agree": 5, "disagree": 1}, "mean_difference": 0.142, "mean_absolute_difference_as_percent_of_the_mean_size": 1.4, "mean_absolute_difference_in_changes_between_members_as_percent_of_their_mean_size": 40.4}, "B2GP-PLYP-D3(BJ) against ωB97M-V": {"on_each_member's_sign": {"agree": 4, "disagree": 0}, "on_each_pair's_order": {"agree": 5, "disagree": 0, "too_close_to_tell": 1}, "mean_difference": -0.0125, "mean_absolute_difference_as_percent_of_the_mean_size": 0.1, "mean_absolute_difference_in_changes_between_members_as_percent_of_their_mean_size": 4.0}, "CCSD(T) against ωB97M-V": {"on_each_member's_sign": {"agree": 4, "disagree": 0}, "on_each_pair's_order": {"agree": 6, "disagree": 0}, "mean_difference": 0.152, "mean_absolute_difference_as_percent_of_the_mean_size": 1.5, "mean_absolute_difference_in_changes_between_members_as_percent_of_their_mean_size": 8.4}}}, {"quantity": "the threshold at 0 K of dissociative attachment, with the electron on what remains, in eV", "methods_and_checks": ["A threshold is the least energy that an electron has to bring for the parts at rest, with no barrier or resonance calculated, and a negative one means that the step gives out energy. Single points in PySCF, in a triple-zeta basis with diffuse functions (quadruple zeta for CCSD(T)), on ωB97X-D3(BJ) structures, with a shared spin–orbit shift and, unless the value is vertical, zero-point energy. A member may never have been made. Each ion has the lowest form that any start reached. Other isomers weren't searched for, and may lie lower. Thresholds of attachment aren't checked against measurements."], "members": [{"member": "e⁻ + GeH → Ge⁻ + H", "ωB97M-V": 1.65, "PBE0-D3(BJ)": 1.42, "r²SCAN-D4": 1.37, "B2GP-PLYP-D3(BJ)": 1.58, "CCSD(T)": 1.52}, {"member": "e⁻ + GeHMe → GeMe⁻ + H", "ωB97M-V": 2.17, "PBE0-D3(BJ)": 1.94, "r²SCAN-D4": 1.86, "B2GP-PLYP-D3(BJ)": 2.07, "CCSD(T)": 2.09}, {"member": "e⁻ + GeHMe2 → GeMe2⁻ + H", "ωB97M-V": 1.76, "PBE0-D3(BJ)": 1.73, "r²SCAN-D4": 1.74, "B2GP-PLYP-D3(BJ)": 1.76, "CCSD(T)": 1.76}, {"member": "e⁻ + GeHMe3 → GeMe3⁻ + H", "ωB97M-V": 2.39, "PBE0-D3(BJ)": 2.39, "r²SCAN-D4": 2.38, "B2GP-PLYP-D3(BJ)": 2.41, "CCSD(T)": 2.41}], "agreement": {"margin": 0.05, "all methods": {"on_each_member's_sign": {"agree": 4, "disagree": 0}, "on_each_pair's_order": {"agree": 6, "disagree": 0}}, "PBE0-D3(BJ) against ωB97M-V": {"on_each_member's_sign": {"agree": 4, "disagree": 0}, "on_each_pair's_order": {"agree": 6, "disagree": 0}, "mean_difference": -0.122, "mean_absolute_difference_as_percent_of_the_mean_size": 6.1, "mean_absolute_difference_in_changes_between_members_as_percent_of_their_mean_size": 33.8}, "r²SCAN-D4 against ωB97M-V": {"on_each_member's_sign": {"agree": 4, "disagree": 0}, "on_each_pair's_order": {"agree": 6, "disagree": 0}, "mean_difference": -0.155, "mean_absolute_difference_as_percent_of_the_mean_size": 7.8, "mean_absolute_difference_in_changes_between_members_as_percent_of_their_mean_size": 44.1}, "B2GP-PLYP-D3(BJ) against ωB97M-V": {"on_each_member's_sign": {"agree": 4, "disagree": 0}, "on_each_pair's_order": {"agree": 6, "disagree": 0}, "mean_difference": -0.0375, "mean_absolute_difference_as_percent_of_the_mean_size": 2.4, "mean_absolute_difference_in_changes_between_members_as_percent_of_their_mean_size": 16.3}, "CCSD(T) against ωB97M-V": {"on_each_member's_sign": {"agree": 4, "disagree": 0}, "on_each_pair's_order": {"agree": 6, "disagree": 0}, "mean_difference": -0.0475, "mean_absolute_difference_as_percent_of_the_mean_size": 2.9, "mean_absolute_difference_in_changes_between_members_as_percent_of_their_mean_size": 20.2}}}]}